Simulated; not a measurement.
{"formula": "HgZnS2", "space_group": "P-4m2", "property": "Seebeck coefficient against doping and temperature", "of": {"carriers": "holes"}, "method": {"name": "Boltzmann equation at a constant relaxation time, on r²SCAN's bands with spin–orbit coupling", "program": "The DFT code and BoltzTraP2 26.3.1", "known_error": "In our tests on 18 doped crystals with gaps under 1 eV in r²SCAN, it missed 76 measured coefficients by 24 μV/K in the median, and nine in ten by under 100."}, "notes": ["BoltzTraP2 interpolated the bands from 190 k-points that symmetry leaves distinct, and misses further points near the edges by about 1 meV.", "Each mass is that of one parabolic band with as many holes and the same conductivity or Seebeck coefficient. Those are of the holes alone, and count the undoped crystal's own among them.", "The values without an axis are for grains of all orientations side by side.", "While one sign of carrier conducts, the coefficient depends on how the relaxation time changes with energy, and not on its length. The second set of values has scattering in proportion to the density of states, which in doped crystals missed measurements by more, nearly always falling short, and sometimes had the wrong sign.", "Doping only moves the Fermi level in the static crystal's bands, which is crude at 10²¹ per cm³. Phonon drag and polarons are left out, and whether the crystal can be so doped or so heated isn't calculated."], "caution": "Some of these results are doubtful; see the notes after them.", "values": {"net_doping_per_cm3": [1e+18, 1e+19, 1e+20, 1e+21], "seebeck_coefficient_microvolt_per_K": {"300 K": [523, 328, 148, 53], "600 K": [627, 429, 240, 104], "900 K": [598, 498, 307, 148]}, "seebeck_coefficient_with_scattering_by_density_of_states_microvolt_per_K": {"300 K": [447, 257, 97, 18], "600 K": [548, 354, 168, 42], "900 K": [-330, 379, 222, 71]}, "seebeck_coefficient_by_axis_microvolt_per_K": {"a": {"300 K": [526, 330, 149, 50], "600 K": [625, 428, 238, 100], "900 K": [593, 496, 304, 147]}, "c": {"300 K": [518, 322, 146, 60], "600 K": [630, 432, 245, 111], "900 K": [609, 504, 312, 150]}}, "conductivity_over_relaxation_time_1e18_per_ohm_m_s": {"300 K": [0.038, 0.38, 3.8, 30], "600 K": [0.035, 0.35, 3.4, 29], "900 K": [0.035, 0.32, 3.1, 28]}, "conductivity_over_relaxation_time_by_axis_1e18_per_ohm_m_s": {"a": {"300 K": [0.039, 0.39, 3.9, 30], "600 K": [0.036, 0.36, 3.5, 29], "900 K": [0.036, 0.33, 3.2, 28]}, "c": {"300 K": [0.037, 0.36, 3.5, 30], "600 K": [0.033, 0.33, 3.2, 29], "900 K": [0.033, 0.31, 3.0, 28]}}, "undoped_seebeck_coefficient_microvolt_per_K": {"600 K": -521, "900 K": -341}, "undoped_seebeck_coefficient_with_scattering_by_density_of_states_microvolt_per_K": {"600 K": -741, "900 K": -486}, "undoped_seebeck_coefficient_by_axis_microvolt_per_K": {"a": {"600 K": -526, "900 K": -345}, "c": {"600 K": -508, "900 K": -330}}, "undoped_conductivity_over_relaxation_time_1e18_per_ohm_m_s": {"600 K": 0.00072, "900 K": 0.024}, "undoped_conductivity_over_relaxation_time_by_axis_1e18_per_ohm_m_s": {"a": {"600 K": 0.00075, "900 K": 0.025}, "c": {"600 K": 0.00064, "900 K": 0.022}}, "undoped_carriers_of_each_sign_per_cm3": {"600 K": 3000000000000000.0, "900 K": 1.1e+17}, "fermi_level_below_the_valence_band_top_eV": {"300 K": [-0.08, -0.02, 0.06, 0.24], "600 K": [-0.23, -0.11, 0.02, 0.22], "900 K": [-0.41, -0.23, -0.05, 0.2]}, "conductivity_mass_in_electron_masses": {"300 K": [0.73, 0.73, 0.75, 0.95], "600 K": [0.8, 0.8, 0.82, 0.97], "900 K": [0.88, 0.88, 0.9, 1.0]}, "seebeck_mass_in_electron_masses": {"300 K": [1.3, 1.3, 1.3, 1.8], "600 K": [1.4, 1.4, 1.4, 1.9], "900 K": [1.6, 1.6, 1.7, 2.0]}, "highest_power_factor_over_relaxation_time_1e10_W_per_m_K2_s": {"300 K": 8.4, "600 K": 31, "900 K": 61}, "doping_at_that_power_factor_per_cm3": {"300 K": 1e+21, "600 K": 1e+21, "900 K": 1e+21}, "seebeck_coefficient_at_that_power_factor_microvolt_per_K": {"300 K": 53, "600 K": 104, "900 K": 148}, "with_a_coefficient_of_at_least_100_microvolt_per_K": {"highest_power_factor_over_relaxation_time_1e10_W_per_m_K2_s": {"300 K": 8.4}, "doping_at_that_power_factor_per_cm3": {"300 K": 1e+20}, "seebeck_coefficient_at_that_power_factor_microvolt_per_K": {"300 K": 131}}, "gap_of_these_bands_eV": 0.89}, "structure": {"cell": {"a": 3.963, "c": 5.744}, "sites": [["Hg", "1a", 0, 0, 0], ["Zn", "1c", 0.5, 0.5, 0.5], ["S", "2g", 0, 0.5, 0.28]], "relaxed_in": "r²SCAN", "starting_structure": "a calculated one from the Open Quantum Materials Database"}, "ground_state": {"method": "r²SCAN", "program": "dft", "energy_above_hull_meV_per_atom": 34, "magnetic_order": "none"}, "notes_on_the_results": {"notes": ["The undoped crystal's own electrons and holes change the coefficient by 10 μV/K or more up to 10¹⁸ per cm³ at 900 K, and the second set's often at heavier doping and lower temperature too. Those values hang on the gap, and on giving electrons and holes the same relaxation time. r²SCAN usually makes a gap too narrow. HSE06 gives these bands a gap of 1.54 eV.", "The bands have a gap of 0.89 eV, against a gap of 0.91 eV without spin–orbit coupling.", "Within 0.3 eV of their top, the valence bands have maxima at Γ (one valley) and at Γ (one valley, 0.03 eV lower).", "The undoped values hang on the gap, and the coefficient above all on the assumption that electrons and holes have the same relaxation time. At 600 K they hold only for a perfect crystal, since a real one's defects can outnumber so few carriers. At 300 K the gap is too wide for the sums to give them.", "The highest power factor is sought among the dopings of 10¹⁷ to 10²¹ per cm³ that give the coefficient the carriers' own sign, and leave the Fermi level within 0.5 eV of the gap. At 300, 600 and 900 K it is still rising at one of those limits. At 300 K its coefficient is under 100 μV/K in size, so the carriers' own conduction of heat would leave a poor thermoelectric.", "The remaining notes are on the crystal's structure and ground state.", "Learned potentials relaxed some other structures of this formula and put them higher, and DFT didn't calculate them, so one may still be lower.", "Without spin–orbit coupling, a narrow gap in r²SCAN of a compound of Sb, Te, Hg or Tl can be too wide as well as too narrow."]}, "run_times": {"this_property": ["r²SCAN+SOC single point with band energies, 3 runs (4 atoms, 192 k-points): from 16 s (bands at 19 k-points) to 23 s (bands at 50 k-points) on 4 vCPUs (AMD EPYC), summing to 59 s.", "r²SCAN+SOC single point with band energies (4 atoms, 192 k-points, bands at 95 k-points): 10 s on 16 vCPUs (AMD EPYC).", "BoltzTraP2, band interpolation and Boltzmann transport (4 atoms, 8 bands, 190 irreducible k-points): 11 s on 4 vCPUs (AMD EPYC).", "BoltzTraP2, band interpolation and search for valleys (4 atoms, 8 bands, 190 irreducible k-points): 12 s on 4 vCPUs (AMD EPYC).", "Together these used 8.1 vCPU-minutes."]}}